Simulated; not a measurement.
{"reaction": "[Pt(OH)₄(H₂O)₂] + C₃H₄N₂ ⇌ [Pt(C₃H₄N₂)(OH)₄(H₂O)] + H₂O", "what": "Exchange of hydroxide, oxide or water for C₃H₄N₂, to give Pt(IV) with 1 × pyrazole, at a net charge of 0", "ligand": {"name": "pyrazole", "as_a_neutral_molecule": "C₃H₄N₂", "SMILES_without_its_movable_protons,_and_with_its_donors_numbered": "c1cc[n-:1][n:2]1"}, "about": "An equilibrium in water at 25 °C and infinite dilution, of the sort that decides what wet etches, cleans and polishes dissolve and keep in solution. A complex here has one central atom, and is given in its lowest form found, with whatever number of bound waters that has. Ions and ligands are crossed to fill series, so many of these species would really precipitate, polymerise or react further, or form too slowly to be seen, and none of that is considered.", "series": ["Exchange of hydroxide, oxide or water for C₃H₄N₂, to give M(IV) with 1 × pyrazole, at a net charge of 0", "Exchange of hydroxide, oxide or water for L, with a charge of 0, to give Pt(IV) with 1 × L, at a net charge of 0", "Exchange of hydroxide, oxide or water for C₃H₄N₂, to give Pt(IV) with n × pyrazole, at a net charge of 0", "Exchange of hydroxide, oxide or water for C₃H₄N₂, to give Pt(IV) with 1 × pyrazole, at a net charge of q"], "method": {"solvent": "There are two models of the water, both inside a continuum. The fuller one gives each solute 12 explicit outer waters, beyond any that are bound to its centre. The other has no outer waters. The continuum has no hydrogen bonds, and hydrates small or highly charged ions too weakly, so without outer waters a reaction that neutralises charge is often too favourable by many powers of ten.", "structures": "The learned potential OrbMol-v2, with a cheap continuum and corrections from DFT, searched the number of bound waters, the donors, the protons' places, the shape and the conformation. The lowest forms were then relaxed in B3LYP-D4 by PySCF, in C-PCM water with SMD's radii, with def2-SVP on H to F, def2-TZVP on heavier atoms (less the main groups' f functions), and diffuse functions on N, chalcogens and halogens. They were ranked by their free energy in ωB97M-V, the main method, less 8 kJ/mol for each bound water, which is our estimate of its gain from outer waters. The lowest was given outer waters, as were any close second and any likely form with one or two more bound waters, which may last only among outer ones. The lowest of those was then taken, by that method and the potential's vibrations, or by DFT's own where those were in doubt. It's used in every method. The model with no outer waters uses the form from which that cluster was begun, which needn't be its own lowest. Except under its clusters, a species is described below as it is with no outer waters.", "outer_waters": "The learned potential searched about 250 arrangements of the outer waters on that form, and B3LYP-D4 relaxed the whole of the likeliest cluster in which the solute keeps its protons and ligands. Its vibrations are from one-sided differences of DFT's forces, less the potential's estimate of their anharmonic error. A solute X has the chemical potential of X(H₂O)₁₂, less that of (H₂O)₁₂ at a twelfth of the liquid's concentration. One minimum so stands for the liquid's many arrangements. Bound waters may come off as it relaxes, which leaves more than 12 outer ones, and those further ones are subtracted at water's own chemical potential. The solute's conformation isn't searched again among the waters, so it may keep an inner hydrogen bond that they would really open. A free ligand, or an ion with only water's ligands, usually has the mean of two or three independent searches. Any CCSD(T) value with outer waters is ωB97M-V's, plus what CCSD(T) changes in the reaction without them, in which each proton is for this counted as H₃O⁺ less H₂O. There is none if a species has another form among the waters.", "free_energies": "All methods share the terms for nuclear motion: a rigid rotor with B3LYP-D4's unscaled harmonic vibrations, from differences of its forces, with Grimme's free-rotor entropy for modes under about 100 cm⁻¹. Small imaginary wavenumbers, which waters' nearly free turns often give, count as real. The terms include the spin's multiplicity and the symmetry number, which for a complex and its clusters is that of its donors on the nearest ideal polyhedron, halved if it's chiral and its ligand isn't. A linear complex has the whole molecule's, if that is larger. Other forms, conformers and orbital degeneracy aren't counted. Solutes are at 1 mol/L, and water is the pure liquid.", "energies": "Final energies are single points by PySCF, in the def2-TZVPD basis with density fitting, in SMD's continuum of water at 25 °C, with SMD18's radii for Br and I and at least 2 Å for each metal. Elements past Kr have def2's scalar-relativistic core potentials, and there is no other relativity, no spin–orbit coupling and no counterpoise correction. The second continuum is C-PCM, with 1.2 times the van der Waals radii (1.32 Å for H, and at least 2.4 Å for metals) and no surface tensions. The values in a vacuum are on the same structures. There most ions with two or more negative charges don't bind their last electrons, which only the basis holds in. CCSD(T) is a composite estimate of its basis limit in a vacuum, with ωB97M-V's solvation energy added: Hartree–Fock in quadruple zeta, MP2's correlation extrapolated from triple and quadruple zeta (both by PySCF), and Psi4's DLPNO-CCSD(T) less its local MP2 in triple zeta, with its normal cut-offs, but for a tight one on pairs and looser ones on triples. The bases are jun-cc-pV(n+d)Z for H, B to F and Al to Cl, cc-pwCVnZ for the d block, and aug-cc-pwCVnZ less its highest diffuse shell for the heavier p block, with core potentials from Cu on. The d block's outer cores and the heavier p block's d shells are correlated, and other cores are frozen. On 14 small reactions of ours, the local approximation was 0.014 eV (0.6% of their mean size) from canonical CCSD(T) on average, and at most 0.04 eV (3%), and bound every complex a little too weakly.", "water": "With outer waters, a water molecule's chemical potential is the step from (H₂O)₁₂ to (H₂O)₁₃, by the means of about 16 searches of each. Without them, it's that of one molecule in the continuum, at 55.34 mol/L.", "properties": "Charges, spins and Wiberg's bond orders are of ωB97M-V's orbitals in SMD, in intrinsic atomic orbitals that are built on the free atoms' Hartree–Fock orbitals. The frontier levels are that calculation's too, where the lowest empty one is often a diffuse state, and the dipole is about the centre of mass.", "tests": "Of 464 species that were searched again with twice the starts, 13 came out over 14 kJ/mol lower with outer waters, which is 2.5 powers of ten in a constant, and 13 as much higher. The largest fall was 25 kJ/mol. Of 925 searches of outer waters on ions that had several, 1 ended over 25 kJ/mol above their middle one, or the lower of two. Such a stray is left out, but wouldn't be noticed in a complex with a ligand, which nearly always has only one. In 189 reactions with no outer waters, ωB97M-V/def2-QZVPPD was 2.9 kJ/mol from the main method on average (4.2% of their free energies' mean size). In 189 reactions with no outer waters, ωB97M-V by Psi4 was 0.9 kJ/mol from the main method on average (1.3% of their free energies' mean size).", "runs": "The runs below include those on rival forms, whose warnings needn't apply to the forms that are used."}, "results": [{"model": "with 12 outer waters", "equation": "[Pt(OH)₄(H₂O)₂] + C₃H₄N₂ ⇌ [Pt(C₃H₄N₂)(OH)₄(H₂O)] + H₂O", "known_error": "We found too few measured constants of this sort to check it. As a rough guide, this is the check of our binding constants. Against 553 binding constants that were measured, or follow from measured constants, ωB97M-V's values with 12 outer waters were 2.5 powers of ten off on average (50% of their mean size), with a mean error of +1.8.", "scatter": "Independent searches of one solute's outer waters scatter by about 6 kJ/mol, which here is a standard deviation of about 1.3 in the value.", "log₁₀ K of exchange": {"ωB97M-V": 8.4, "PBE0-D3(BJ)": 8.3, "r²SCAN-D4": 7.8, "CCSD(T)": 9.4}, "agreement": "The 4 methods agree in sign, and span 1.6, or 19% of ωB97M-V's value. They share the structures and the model of the water, whose errors aren't in that spread."}, {"model": "with no outer waters", "equation": "[Pt(OH)₄(H₂O)₂] + C₃H₄N₂ ⇌ [Pt(C₃H₄N₂)(OH)₄(H₂O)] + H₂O", "known_error": "We found too few measured constants of this sort to check it. As a rough guide, this is the check of our binding constants. Against 553 binding constants that were measured, or follow from measured constants, ωB97M-V's values with no outer waters were 9.3 powers of ten off on average (185% of their mean size), with a mean error of +9.3.", "log₁₀ K of exchange": {"ωB97M-V": 9.6, "PBE0-D3(BJ)": 10.5, "r²SCAN-D4": 9.9, "LC-ωPBE-D3(BJ)": 11.1, "CCSD(T)": 10.6}, "agreement": "The 5 methods agree in sign, and span 1.5, or 16% of ωB97M-V's value. They share the structures and the model of the water, whose errors aren't in that spread.", "in_another_continuum": {"ωB97M-V in C-PCM": 10.9}}], "free_energy's_parts_kJ_per_mol": {"ωB97M-V energy in a vacuum": -92.0, "ωB97M-V SMD solvation": 20.2, "B3LYP-D4 nuclear motion, with spin and symmetry": 17.1, "total with no outer waters": -54.8, "ωB97M-V change to the model with outer waters": 7.0, "total with 12 outer waters": -47.8}, "species": [{"species": "[Pt(OH)₄(H₂O)₂]", "spin": "singlet", "spins_tried": ["singlet"], "coordination_number": 6, "shape": "octahedral", "opposite_each_other": ["H₂O and OH", "H₂O and OH", "OH and OH"], "bonds_to_the_centre": [{"donor": "OH", "B3LYP-D4_lengths_Å": [1.96, 1.961, 2.013, 2.013], "ωB97M-V_bond_orders": [0.61, 0.61, 0.46, 0.46]}, {"donor": "H₂O", "B3LYP-D4_lengths_Å": [2.11, 2.11], "ωB97M-V_bond_orders": [0.27, 0.27]}], "ωB97M-V_charges_e": {"Pt": 1.73, "H₂O, on average": 0.2, "OH, on average": -0.53}, "most_positive_proton": {"on": "O", "ωB97M-V_charge_e": 0.446, "B3LYP-D4_bond_length_Å": 0.976}, "ωB97M-V_levels_eV": {"highest filled": -9.927, "lowest empty": 0.267}, "ωB97M-V_dipole_D": 5.08, "ωB97M-V_SMD_solvation_energy_kJ_per_mol": -150.3, "CCSD_T1_diagnostic": 0.0178, "B3LYP-D4_zero_point_energy_kJ_per_mol": 275.7, "symmetry_number": 2, "searched": {"relaxations by the learned potential": 264, "constitutions ranked by DFT": 6, "forms that DFT began to relax": 5}, "its_clusters_with_outer_waters": [{"hydrogen_bonds_given_to_the_outer_waters": 7, "hydrogen_bonds_taken_from_them": 9, "ωB97M-V_charge_on_them_e": -0.14, "B3LYP-D4_bonds_to_the_centre_Å": {"OH": [1.979, 1.993, 2.022, 2.022], "H₂O": [2.074, 2.089]}, "ωB97M-V_chemical_potential_less_that_with_no_outer_waters_kJ_per_mol": -37.2}, {"hydrogen_bonds_given_to_the_outer_waters": 7, "hydrogen_bonds_taken_from_them": 8, "ωB97M-V_charge_on_them_e": -0.11, "B3LYP-D4_bonds_to_the_centre_Å": {"OH": [1.987, 1.99, 2.021, 2.023], "H₂O": [2.07, 2.08]}, "ωB97M-V_chemical_potential_less_that_with_no_outer_waters_kJ_per_mol": -41.6}, {"hydrogen_bonds_given_to_the_outer_waters": 5, "hydrogen_bonds_taken_from_them": 8, "ωB97M-V_charge_on_them_e": -0.11, "B3LYP-D4_bonds_to_the_centre_Å": {"OH": [1.981, 1.986, 2.012, 2.028], "H₂O": [2.068, 2.076]}, "ωB97M-V_chemical_potential_less_that_with_no_outer_waters_kJ_per_mol": -37.9}]}, {"species": "C₃H₄N₂", "spin": "singlet", "the_ligands'_movable_protons_are_on": {"ring N": 1}, "most_positive_proton": {"on": "N", "ωB97M-V_charge_e": 0.366, "B3LYP-D4_bond_length_Å": 1.018}, "ωB97M-V_most_negative_donor's_charge_e": -0.34, "ωB97M-V_levels_eV": {"highest filled": -9.419, "lowest empty": 1.356}, "ωB97M-V_dipole_D": 3.29, "ωB97M-V_SMD_solvation_energy_kJ_per_mol": -28.4, "CCSD_T1_diagnostic": 0.012, "B3LYP-D4_zero_point_energy_kJ_per_mol": 186.8, "symmetry_number": 1, "searched": {"relaxations by the learned potential": 132, "constitutions ranked by DFT": 1, "forms that DFT began to relax": 1}, "its_clusters_with_outer_waters": [{"hydrogen_bonds_given_to_the_outer_waters": 1, "hydrogen_bonds_taken_from_them": 2, "ωB97M-V_charge_on_them_e": -0.06, "ωB97M-V_chemical_potential_less_that_with_no_outer_waters_kJ_per_mol": 16.0}, {"hydrogen_bonds_given_to_the_outer_waters": 1, "hydrogen_bonds_taken_from_them": 2, "ωB97M-V_charge_on_them_e": -0.07, "ωB97M-V_chemical_potential_less_that_with_no_outer_waters_kJ_per_mol": 16.1}, {"hydrogen_bonds_given_to_the_outer_waters": 1, "hydrogen_bonds_taken_from_them": 2, "ωB97M-V_charge_on_them_e": -0.06, "ωB97M-V_chemical_potential_less_that_with_no_outer_waters_kJ_per_mol": 13.5}]}, {"species": "[Pt(C₃H₄N₂)(OH)₄(H₂O)]", "spin": "singlet", "spins_tried": ["singlet"], "coordination_number": 6, "shape": "octahedral", "opposite_each_other": ["H₂O and OH", "OH and OH", "OH and ring N of C₃H₄N₂"], "bonds_to_the_centre": [{"donor": "ring N of C₃H₄N₂", "B3LYP-D4_lengths_Å": [2.045], "ωB97M-V_bond_orders": [0.39]}, {"donor": "OH", "B3LYP-D4_lengths_Å": [1.964, 1.987, 2.016, 2.021], "ωB97M-V_bond_orders": [0.61, 0.5, 0.47, 0.45]}, {"donor": "H₂O", "B3LYP-D4_lengths_Å": [2.113], "ωB97M-V_bond_orders": [0.27]}], "ωB97M-V_charges_e": {"Pt": 1.71, "C₃H₄N₂": 0.27, "H₂O": 0.2, "OH, on average": -0.55}, "the_ligands'_movable_protons_are_on": {"ring N": 1}, "most_positive_proton": {"on": "O", "ωB97M-V_charge_e": 0.447, "B3LYP-D4_bond_length_Å": 0.975}, "ωB97M-V_levels_eV": {"highest filled": -9.66, "lowest empty": 0.384}, "ωB97M-V_dipole_D": 7.86, "ωB97M-V_SMD_solvation_energy_kJ_per_mol": -127.7, "CCSD_T1_diagnostic": 0.0173, "B3LYP-D4_zero_point_energy_kJ_per_mol": 401.5, "symmetry_number": 1, "searched": {"relaxations by the learned potential": 176, "constitutions ranked by DFT": 8, "forms that DFT began to relax": 10}, "B3LYP-D4_harmonic_wavenumbers_cm⁻¹": "48 66 95 119 154 182 184 191 208 218 223 229 236 258 263 279 286 314 406 526 553 578 607 614 654 663 726 772 778 895 922 937 944 961 971 974 1042 1048 1072 1126 1220 1280 1415 1449 1522 1560 1588 3268 3278 3286 3460 3682 3739 3754 3762 3764 3775", "B3LYP-D4_atoms_Å": "Pt 0.000 0.000 0.000; C 3.491 -0.851 2.072; C 2.679 -0.857 3.202; C 1.385 -0.578 2.731; N 1.428 -0.415 1.403; N 2.701 -0.582 1.016; H 4.559 -1.017 1.943; H 2.982 -1.039 4.230; H 0.443 -0.488 3.266; O 0.441 2.057 0.200; O -1.401 0.403 -1.350; O -1.388 0.205 1.448; O -0.366 -1.921 -0.186; O 1.437 -0.128 -1.416; H 2.904 -0.496 0.014; H -0.099 2.430 0.922; H 0.173 2.541 -0.603; H -0.952 0.385 -2.211; H -2.230 0.348 0.989; H -1.128 -1.961 -0.789; H 1.326 -0.998 -1.831", "its_clusters_with_outer_waters": [{"hydrogen_bonds_given_to_the_outer_waters": 5, "hydrogen_bonds_taken_from_them": 6, "ωB97M-V_charge_on_them_e": -0.15, "B3LYP-D4_bonds_to_the_centre_Å": {"ring N of C₃H₄N₂": [2.037], "OH": [1.982, 2.001, 2.016, 2.027], "H₂O": [2.074]}, "ωB97M-V_chemical_potential_less_that_with_no_outer_waters_kJ_per_mol": -25.7}], "the_first_cluster's_B3LYP-D4_atoms_Å": "Pt 0.000 0.000 0.000; C 3.548 -0.260 2.180; C 2.756 -1.004 3.051; C 1.492 -1.048 2.446; N 1.533 -0.373 1.289; N 2.780 0.105 1.139; H 4.596 0.030 2.223; H 3.053 -1.454 3.995; H 0.570 -1.517 2.777; O 0.582 1.991 0.025; O -1.573 0.378 -1.178; O -1.169 0.284 1.617; O -0.455 -1.929 -0.029; O 1.199 -0.270 -1.611; H 3.069 0.617 0.272; H 0.370 2.369 0.927; H 0.149 2.613 -0.660; H -1.504 -0.108 -2.022; H -2.101 0.220 1.331; H -1.326 -2.008 0.394; H 1.402 -1.217 -1.671; O 0.920 3.135 -3.927; H 0.787 2.156 -4.075; H 0.766 3.568 -4.779; O -0.457 -2.921 -2.526; H -0.893 -3.786 -2.513; H -0.487 -2.593 -1.584; O -0.249 2.598 2.472; H -0.699 1.716 2.317; H 0.414 2.433 3.160; O -3.758 -0.216 0.327; H -4.318 0.581 0.204; H -3.034 -0.094 -0.336; O 3.024 3.694 -2.224; H 2.615 4.226 -1.525; H 2.301 3.542 -2.877; O -5.111 2.207 -0.258; H -5.899 2.076 -0.806; H -4.383 2.413 -0.897; O 0.661 0.479 -4.114; H -0.220 0.106 -4.298; H 0.835 0.206 -3.170; O -1.818 -0.965 -3.790; H -1.328 -1.735 -3.390; H -2.686 -1.321 -4.032; O -0.421 3.718 -1.611; H -1.366 3.457 -1.729; H -0.002 3.568 -2.492; O 3.492 1.100 -1.335; H 3.339 2.037 -1.601; H 2.660 0.621 -1.587; O -2.900 2.587 -1.825; H -2.402 1.781 -1.510; H -2.993 2.413 -2.789; O -2.760 1.754 -4.473; H -2.384 0.877 -4.266; H -3.583 1.563 -4.949"}], "run_times": ["a search by a learned potential (OrbMol-v2, with a cheap continuum), with single points by B3LYP-D4 in C-PCM water in PySCF, 3 runs (3 to 15 atoms): 18 to 106 s each on 8 vCPUs (AMD EPYC).", "relaxation of the likeliest forms by B3LYP-D4 in C-PCM water, in PySCF, 2 runs (15 to 21 atoms): 292 to 1,079 s each on 8 vCPUs (AMD EPYC, Intel Xeon).", "a search by a learned potential (OrbMol-v2, with a cheap continuum), with single points and forces by B3LYP-D4 in C-PCM water in PySCF, 2 runs (15 to 24 atoms): 138 to 454 s each on 8 vCPUs (AMD EPYC, Intel Xeon).", "relaxation of the likeliest forms by B3LYP-D4 in C-PCM water, in PySCF, 2 runs (3 to 9 atoms): 17 to 26 s each on 4 vCPUs (AMD EPYC).", "vibrations by B3LYP-D4 in C-PCM water, in PySCF, 2 runs (3 to 9 atoms): 5 to 80 s each on 4 vCPUs (AMD EPYC, Intel Xeon).", "def2-TZVPD single points in PySCF, in four functionals in SMD water, and in ωB97M-V also in C-PCM and a vacuum, 10 runs (3 to 21 atoms): 11 to 961 s each on 4 vCPUs (AMD EPYC, Intel Xeon).", "vibrations by B3LYP-D4 in C-PCM water, in PySCF, 2 runs (15 to 21 atoms): 176 to 613 s each on 16 vCPUs (AMD EPYC).", "a search of outer waters by a learned potential (OrbMol-v2, with a cheap continuum), 7 runs (45 to 57 atoms): 462 to 1,657 s each on 32 vCPUs (AMD EPYC, Intel Xeon).", "relaxation with outer waters by B3LYP-D4 in C-PCM water, in PySCF, 7 runs (45 to 57 atoms): 387 to 1,180 s each on 16 vCPUs (AMD EPYC, Intel Xeon).", "vibrations with outer waters by B3LYP-D4 in C-PCM water, in PySCF, 12 runs (45 to 57 atoms): 1,292 to 2,382 s each on 32 vCPUs (AMD EPYC, Intel Xeon).", "def2-TZVPD single points in PySCF, in three functionals in SMD water, 6 runs (45 to 51 atoms): 629 to 1,348 s each on 16 vCPUs (AMD EPYC).", "def2-TZVPD single points in PySCF, in three functionals in SMD water (57 atoms): 1,052 s on 32 vCPUs (Intel Xeon)."]}